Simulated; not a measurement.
{"series": "Trapped holes in amorphous In–Ga–Zn oxides with Ga:Zn = 2:1", "what_changes": "In's share of the cations, and the rate of cooling where the members' names differ in it", "about": "These values are gathered from the members' own records, and the series may have further members that aren't given here. A pair of members is compared in the methods that have both. The methods disagree on it if two put it in opposite orders, each by more than any stated margin, and it's otherwise too close to tell if one is within that margin. Signs are counted likewise. A percentage is null where the mean size is within the margin. Agreement between methods doesn't show that they're right.", "quantities": [{"quantity": "the mean over sites of the level (+2/0) from the conduction edge, in eV", "methods_and_checks": ["Plane-wave PAW DFT in our DFT code, in periodic amorphous cells of about 72 metal atoms that a learned potential quenched and r²SCAN relaxed. r²SCAN found the structures, and the hybrids are single points there. DD-PBE0 has 1/ε∞ of exact exchange, and HISS is a double range-separated hybrid. Each site is an O that was chosen for having the largest share of its cell's highest filled level in r²SCAN. \"HSE06, relaxed\" is no single point, but has each structure converged again in HSE06. At each charge DFT relaxed starting structures about the site. Where a first round of those gave a form of the wanted sort, with an even number of electrons, a learned potential proposed more. The lowest form of that sort was taken, which needn't be the lowest in the cell. Where hops were searched, it then settled, step by step, into any lower minimum that it reaches with its charge kept, either over less than 0.2 eV or, if that minimum is no hop away, by a way no higher than its lowest hop. The film wasn't annealed about it. No atom comes or goes, and charge 0 is the perfect film. At +2 two O are bonded, as a peroxide. The first starts lay within about 3.5 Å of the chosen O, and were followed wherever they relaxed to. At +1 one hole is trapped, within 4.2 Å of the chosen O, and may lie on other atoms. A single hole counts as trapped if two atoms have at least 0.45 of its spin in r²SCAN, by Hirshfeld's moments. r²SCAN tends to spread a hole, and to distort the film too little about it. It may find none where a hybrid would, and the hybrids' single points may bind one too weakly. That, or a missed form, would make the correlation energy U too low. So a hole was also relaxed in HSE06 directly, with the metals pushed back from one O near the defect, and the spin set there. It began from r²SCAN's lowest minimum, or from the form with no hole, and r²SCAN's starts may include its result. In \"HSE06, relaxed\", levels and comparisons between sites take the lower of the two forms, unless that hole went over 4.2 Å away. Where it's over 0.1 eV the lower, those comparisons leave out the other methods' values that involve this charge, as a film's means always do. They leave out those values in every method where HSE06's hole didn't stay at the defect, and r²SCAN's lies over 0.2 eV above one that spread or went elsewhere. A formation energy has the Fermi level at the same method's conduction edge and has Kumagai and Oba's correction for a charge's images. A level (q/q′) is the Fermi level at which those charges' lowest forms tie. Unless they say otherwise, levels are counted from the same method's conduction edge in the perfect cell, with its atoms at rest, so a positive one is in the band. The valence edge is that cell's highest filled level, and a level under it means that the holes would rather be in the band. Two charges' forms may lie at different places, and what is calculated from both then includes the energy of that move. A site that has no such form, as one that traps nothing, has no value. Two sites that lead to one form count once. The methods share their sites, so they can agree on a difference that is only the sites' scatter. At 30 sites of ten such defects in three compositions, r²SCAN's search was repeated with up to twice the starts and other random shakes. Of their 55 forms, 51 kept their energy within 0.05 eV. The other four differed by 0.3 to 0.5 eV (20 to 35% of r²SCAN's mean gap), two each way, so a search can miss a lower form. In cells four times as large, relaxed again in r²SCAN at the lower cutoff and with no new search, 55 formation energies moved by 0.13 eV, and 39 levels by 0.12 (root mean squares; both about 9% of that gap). Those of charged added O, of two holes and of two trapped electrons moved by up to 0.5. One lone hole spread further there. At the same structures, 16 r²SCAN levels differed in VASP by 0.04 eV, and 47 formation energies by 0.08 (root mean squares; 3 and 6% of that gap). From each method's conduction edge, 27 two-electron levels of added O, and of N, F or Cl in an O's place, lay on average 0.60 eV higher in r²SCAN than in the RPA with G₀W₀'s edge, and 0.42 higher in HSE06 (20 and 14% of G₀W₀'s gap). DD-PBE0's and HISS's differed from the RPA's by 2 and 4% of it (root mean squares). No energy or level of this defect in an amorphous film was compared with a measurement, so those and their trends with composition are unchecked. We found no sound measured energy of a peroxide of In, Ga or Zn. In crystals, the enthalpies of making Li₂O₂, SrO₂ and BaO₂ from their metals' oxides and O₂ were compared with measured ones, at 298 K and with r²SCAN's harmonic modes. HSE06's were too high by 0.29 eV for each added O (a root mean square; 49% of their size), which misses our bar of 0.2 eV, DD-PBE0's by 49%, HISS's by 41% and r²SCAN's by 27%. HSE06's changes between metals were off by 17% of the measured changes, within our bar of 50%. In crystalline β-Ga₂O₃ a spin resonance is put down to a hole that traps itself on one O, though that is disputed. r²SCAN's search found none there, which is a miss. HSE06's direct relaxation was added after that, and so doesn't count, but traps one, with its level 0.14 eV (3% of the gap) over the valence edge. HSE06's gap of amorphous InGaZnO₄ is 21% under measured ones, and DD-PBE0's and HISS's are 8 to 9% over."], "members": [{"member": "In:Ga:Zn = 0:2:1, cooled at 10 K/ps", "note": "Over 8 of 8 sites, with a standard error of about 0.06.", "r²SCAN": -2.14, "HSE06": -2.41, "DD-PBE0": -3.0, "HISS": -2.9, "HSE06, relaxed": -2.43}, {"member": "In:Ga:Zn = 1:2:1, cooled at 10 K/ps", "note": "Over 8 of 8 sites, with a standard error of about 0.08.", "r²SCAN": -1.59, "HSE06": -1.8, "DD-PBE0": -2.27, "HISS": -2.28, "HSE06, relaxed": -1.82}, {"member": "In:Ga:Zn = 3:2:1, cooled at 10 K/ps", "note": "Over 7 of 8 sites, with a standard error of about 0.06.", "r²SCAN": -1.37, "HSE06": -1.54, "DD-PBE0": -1.92, "HISS": -2.03, "HSE06, relaxed": -1.58}], "agreement": {"margin": 0.12, "all methods": {"on_each_member's_sign": {"agree": 3, "disagree": 0}, "on_each_pair's_order": {"agree": 3, "disagree": 0}}, "HSE06 against r²SCAN": {"on_each_member's_sign": {"agree": 3, "disagree": 0}, "on_each_pair's_order": {"agree": 3, "disagree": 0}, "mean_difference": -0.217, "mean_absolute_difference_as_percent_of_the_mean_size": 12.7, "mean_absolute_difference_in_changes_between_members_as_percent_of_their_mean_size": 13.0}, "DD-PBE0 against r²SCAN": {"on_each_member's_sign": {"agree": 3, "disagree": 0}, "on_each_pair's_order": {"agree": 3, "disagree": 0}, "mean_difference": -0.697, "mean_absolute_difference_as_percent_of_the_mean_size": 41.0, "mean_absolute_difference_in_changes_between_members_as_percent_of_their_mean_size": 40.3}, "HISS against r²SCAN": {"on_each_member's_sign": {"agree": 3, "disagree": 0}, "on_each_pair's_order": {"agree": 3, "disagree": 0}, "mean_difference": -0.703, "mean_absolute_difference_as_percent_of_the_mean_size": 41.4, "mean_absolute_difference_in_changes_between_members_as_percent_of_their_mean_size": 13.0}, "HSE06, relaxed against r²SCAN": {"on_each_member's_sign": {"agree": 3, "disagree": 0}, "on_each_pair's_order": {"agree": 3, "disagree": 0}, "mean_difference": -0.243, "mean_absolute_difference_as_percent_of_the_mean_size": 14.3, "mean_absolute_difference_in_changes_between_members_as_percent_of_their_mean_size": 10.4}}}, {"quantity": "the mean over sites of the level (+2/+1) from the conduction edge, in eV", "methods_and_checks": ["Plane-wave PAW DFT in our DFT code, in periodic amorphous cells of about 72 metal atoms that a learned potential quenched and r²SCAN relaxed. r²SCAN found the structures, and the hybrids are single points there. DD-PBE0 has 1/ε∞ of exact exchange, and HISS is a double range-separated hybrid. Each site is an O that was chosen for having the largest share of its cell's highest filled level in r²SCAN. \"HSE06, relaxed\" is no single point, but has each structure converged again in HSE06. At each charge DFT relaxed starting structures about the site. Where a first round of those gave a form of the wanted sort, with an even number of electrons, a learned potential proposed more. The lowest form of that sort was taken, which needn't be the lowest in the cell. Where hops were searched, it then settled, step by step, into any lower minimum that it reaches with its charge kept, either over less than 0.2 eV or, if that minimum is no hop away, by a way no higher than its lowest hop. The film wasn't annealed about it. No atom comes or goes, and charge 0 is the perfect film. At +2 two O are bonded, as a peroxide. The first starts lay within about 3.5 Å of the chosen O, and were followed wherever they relaxed to. At +1 one hole is trapped, within 4.2 Å of the chosen O, and may lie on other atoms. A single hole counts as trapped if two atoms have at least 0.45 of its spin in r²SCAN, by Hirshfeld's moments. r²SCAN tends to spread a hole, and to distort the film too little about it. It may find none where a hybrid would, and the hybrids' single points may bind one too weakly. That, or a missed form, would make the correlation energy U too low. So a hole was also relaxed in HSE06 directly, with the metals pushed back from one O near the defect, and the spin set there. It began from r²SCAN's lowest minimum, or from the form with no hole, and r²SCAN's starts may include its result. In \"HSE06, relaxed\", levels and comparisons between sites take the lower of the two forms, unless that hole went over 4.2 Å away. Where it's over 0.1 eV the lower, those comparisons leave out the other methods' values that involve this charge, as a film's means always do. They leave out those values in every method where HSE06's hole didn't stay at the defect, and r²SCAN's lies over 0.2 eV above one that spread or went elsewhere. A formation energy has the Fermi level at the same method's conduction edge and has Kumagai and Oba's correction for a charge's images. A level (q/q′) is the Fermi level at which those charges' lowest forms tie. Unless they say otherwise, levels are counted from the same method's conduction edge in the perfect cell, with its atoms at rest, so a positive one is in the band. The valence edge is that cell's highest filled level, and a level under it means that the holes would rather be in the band. Two charges' forms may lie at different places, and what is calculated from both then includes the energy of that move. A site that has no such form, as one that traps nothing, has no value. Two sites that lead to one form count once. The methods share their sites, so they can agree on a difference that is only the sites' scatter. At 30 sites of ten such defects in three compositions, r²SCAN's search was repeated with up to twice the starts and other random shakes. Of their 55 forms, 51 kept their energy within 0.05 eV. The other four differed by 0.3 to 0.5 eV (20 to 35% of r²SCAN's mean gap), two each way, so a search can miss a lower form. In cells four times as large, relaxed again in r²SCAN at the lower cutoff and with no new search, 55 formation energies moved by 0.13 eV, and 39 levels by 0.12 (root mean squares; both about 9% of that gap). Those of charged added O, of two holes and of two trapped electrons moved by up to 0.5. One lone hole spread further there. At the same structures, 16 r²SCAN levels differed in VASP by 0.04 eV, and 47 formation energies by 0.08 (root mean squares; 3 and 6% of that gap). From each method's conduction edge, 27 two-electron levels of added O, and of N, F or Cl in an O's place, lay on average 0.60 eV higher in r²SCAN than in the RPA with G₀W₀'s edge, and 0.42 higher in HSE06 (20 and 14% of G₀W₀'s gap). DD-PBE0's and HISS's differed from the RPA's by 2 and 4% of it (root mean squares). No energy or level of this defect in an amorphous film was compared with a measurement, so those and their trends with composition are unchecked. We found no sound measured energy of a peroxide of In, Ga or Zn. In crystals, the enthalpies of making Li₂O₂, SrO₂ and BaO₂ from their metals' oxides and O₂ were compared with measured ones, at 298 K and with r²SCAN's harmonic modes. HSE06's were too high by 0.29 eV for each added O (a root mean square; 49% of their size), which misses our bar of 0.2 eV, DD-PBE0's by 49%, HISS's by 41% and r²SCAN's by 27%. HSE06's changes between metals were off by 17% of the measured changes, within our bar of 50%. In crystalline β-Ga₂O₃ a spin resonance is put down to a hole that traps itself on one O, though that is disputed. r²SCAN's search found none there, which is a miss. HSE06's direct relaxation was added after that, and so doesn't count, but traps one, with its level 0.14 eV (3% of the gap) over the valence edge. HSE06's gap of amorphous InGaZnO₄ is 21% under measured ones, and DD-PBE0's and HISS's are 8 to 9% over."], "members": [{"member": "In:Ga:Zn = 0:2:1, cooled at 10 K/ps", "note": "Over 8 of 8 sites, with a standard error of about 0.10.", "HSE06, relaxed": -2.14}, {"member": "In:Ga:Zn = 1:2:1, cooled at 10 K/ps", "note": "Over 8 of 8 sites, with a standard error of about 0.09.", "HSE06, relaxed": -1.42}, {"member": "In:Ga:Zn = 3:2:1, cooled at 10 K/ps", "note": "Over 7 of 8 sites, with a standard error of about 0.05.", "HSE06, relaxed": -1.28}]}, {"quantity": "the mean over sites of the level (+1/0) from the conduction edge, in eV", "methods_and_checks": ["Plane-wave PAW DFT in our DFT code, in periodic amorphous cells of about 72 metal atoms that a learned potential quenched and r²SCAN relaxed. r²SCAN found the structures, and the hybrids are single points there. DD-PBE0 has 1/ε∞ of exact exchange, and HISS is a double range-separated hybrid. Each site is an O that was chosen for having the largest share of its cell's highest filled level in r²SCAN. \"HSE06, relaxed\" is no single point, but has each structure converged again in HSE06. At each charge DFT relaxed starting structures about the site. Where a first round of those gave a form of the wanted sort, with an even number of electrons, a learned potential proposed more. The lowest form of that sort was taken, which needn't be the lowest in the cell. Where hops were searched, it then settled, step by step, into any lower minimum that it reaches with its charge kept, either over less than 0.2 eV or, if that minimum is no hop away, by a way no higher than its lowest hop. The film wasn't annealed about it. No atom comes or goes, and charge 0 is the perfect film. At +2 two O are bonded, as a peroxide. The first starts lay within about 3.5 Å of the chosen O, and were followed wherever they relaxed to. At +1 one hole is trapped, within 4.2 Å of the chosen O, and may lie on other atoms. A single hole counts as trapped if two atoms have at least 0.45 of its spin in r²SCAN, by Hirshfeld's moments. r²SCAN tends to spread a hole, and to distort the film too little about it. It may find none where a hybrid would, and the hybrids' single points may bind one too weakly. That, or a missed form, would make the correlation energy U too low. So a hole was also relaxed in HSE06 directly, with the metals pushed back from one O near the defect, and the spin set there. It began from r²SCAN's lowest minimum, or from the form with no hole, and r²SCAN's starts may include its result. In \"HSE06, relaxed\", levels and comparisons between sites take the lower of the two forms, unless that hole went over 4.2 Å away. Where it's over 0.1 eV the lower, those comparisons leave out the other methods' values that involve this charge, as a film's means always do. They leave out those values in every method where HSE06's hole didn't stay at the defect, and r²SCAN's lies over 0.2 eV above one that spread or went elsewhere. A formation energy has the Fermi level at the same method's conduction edge and has Kumagai and Oba's correction for a charge's images. A level (q/q′) is the Fermi level at which those charges' lowest forms tie. Unless they say otherwise, levels are counted from the same method's conduction edge in the perfect cell, with its atoms at rest, so a positive one is in the band. The valence edge is that cell's highest filled level, and a level under it means that the holes would rather be in the band. Two charges' forms may lie at different places, and what is calculated from both then includes the energy of that move. A site that has no such form, as one that traps nothing, has no value. Two sites that lead to one form count once. The methods share their sites, so they can agree on a difference that is only the sites' scatter. At 30 sites of ten such defects in three compositions, r²SCAN's search was repeated with up to twice the starts and other random shakes. Of their 55 forms, 51 kept their energy within 0.05 eV. The other four differed by 0.3 to 0.5 eV (20 to 35% of r²SCAN's mean gap), two each way, so a search can miss a lower form. In cells four times as large, relaxed again in r²SCAN at the lower cutoff and with no new search, 55 formation energies moved by 0.13 eV, and 39 levels by 0.12 (root mean squares; both about 9% of that gap). Those of charged added O, of two holes and of two trapped electrons moved by up to 0.5. One lone hole spread further there. At the same structures, 16 r²SCAN levels differed in VASP by 0.04 eV, and 47 formation energies by 0.08 (root mean squares; 3 and 6% of that gap). From each method's conduction edge, 27 two-electron levels of added O, and of N, F or Cl in an O's place, lay on average 0.60 eV higher in r²SCAN than in the RPA with G₀W₀'s edge, and 0.42 higher in HSE06 (20 and 14% of G₀W₀'s gap). DD-PBE0's and HISS's differed from the RPA's by 2 and 4% of it (root mean squares). No energy or level of this defect in an amorphous film was compared with a measurement, so those and their trends with composition are unchecked. We found no sound measured energy of a peroxide of In, Ga or Zn. In crystals, the enthalpies of making Li₂O₂, SrO₂ and BaO₂ from their metals' oxides and O₂ were compared with measured ones, at 298 K and with r²SCAN's harmonic modes. HSE06's were too high by 0.29 eV for each added O (a root mean square; 49% of their size), which misses our bar of 0.2 eV, DD-PBE0's by 49%, HISS's by 41% and r²SCAN's by 27%. HSE06's changes between metals were off by 17% of the measured changes, within our bar of 50%. In crystalline β-Ga₂O₃ a spin resonance is put down to a hole that traps itself on one O, though that is disputed. r²SCAN's search found none there, which is a miss. HSE06's direct relaxation was added after that, and so doesn't count, but traps one, with its level 0.14 eV (3% of the gap) over the valence edge. HSE06's gap of amorphous InGaZnO₄ is 21% under measured ones, and DD-PBE0's and HISS's are 8 to 9% over."], "members": [{"member": "In:Ga:Zn = 0:2:1, cooled at 10 K/ps", "note": "Over 8 of 8 sites, with a standard error of about 0.07.", "HSE06, relaxed": -2.71}, {"member": "In:Ga:Zn = 1:2:1, cooled at 10 K/ps", "note": "Over 8 of 8 sites, with a standard error of about 0.09.", "HSE06, relaxed": -2.22}, {"member": "In:Ga:Zn = 3:2:1, cooled at 10 K/ps", "note": "Over 8 of 8 sites, with a standard error of about 0.08.", "HSE06, relaxed": -1.88}]}, {"quantity": "the mean over sites of the level (+2/0) over the valence edge, in eV", "methods_and_checks": ["Plane-wave PAW DFT in our DFT code, in periodic amorphous cells of about 72 metal atoms that a learned potential quenched and r²SCAN relaxed. r²SCAN found the structures, and the hybrids are single points there. DD-PBE0 has 1/ε∞ of exact exchange, and HISS is a double range-separated hybrid. Each site is an O that was chosen for having the largest share of its cell's highest filled level in r²SCAN. \"HSE06, relaxed\" is no single point, but has each structure converged again in HSE06. At each charge DFT relaxed starting structures about the site. Where a first round of those gave a form of the wanted sort, with an even number of electrons, a learned potential proposed more. The lowest form of that sort was taken, which needn't be the lowest in the cell. Where hops were searched, it then settled, step by step, into any lower minimum that it reaches with its charge kept, either over less than 0.2 eV or, if that minimum is no hop away, by a way no higher than its lowest hop. The film wasn't annealed about it. No atom comes or goes, and charge 0 is the perfect film. At +2 two O are bonded, as a peroxide. The first starts lay within about 3.5 Å of the chosen O, and were followed wherever they relaxed to. At +1 one hole is trapped, within 4.2 Å of the chosen O, and may lie on other atoms. A single hole counts as trapped if two atoms have at least 0.45 of its spin in r²SCAN, by Hirshfeld's moments. r²SCAN tends to spread a hole, and to distort the film too little about it. It may find none where a hybrid would, and the hybrids' single points may bind one too weakly. That, or a missed form, would make the correlation energy U too low. So a hole was also relaxed in HSE06 directly, with the metals pushed back from one O near the defect, and the spin set there. It began from r²SCAN's lowest minimum, or from the form with no hole, and r²SCAN's starts may include its result. In \"HSE06, relaxed\", levels and comparisons between sites take the lower of the two forms, unless that hole went over 4.2 Å away. Where it's over 0.1 eV the lower, those comparisons leave out the other methods' values that involve this charge, as a film's means always do. They leave out those values in every method where HSE06's hole didn't stay at the defect, and r²SCAN's lies over 0.2 eV above one that spread or went elsewhere. A formation energy has the Fermi level at the same method's conduction edge and has Kumagai and Oba's correction for a charge's images. A level (q/q′) is the Fermi level at which those charges' lowest forms tie. Unless they say otherwise, levels are counted from the same method's conduction edge in the perfect cell, with its atoms at rest, so a positive one is in the band. The valence edge is that cell's highest filled level, and a level under it means that the holes would rather be in the band. Two charges' forms may lie at different places, and what is calculated from both then includes the energy of that move. A site that has no such form, as one that traps nothing, has no value. Two sites that lead to one form count once. The methods share their sites, so they can agree on a difference that is only the sites' scatter. At 30 sites of ten such defects in three compositions, r²SCAN's search was repeated with up to twice the starts and other random shakes. Of their 55 forms, 51 kept their energy within 0.05 eV. The other four differed by 0.3 to 0.5 eV (20 to 35% of r²SCAN's mean gap), two each way, so a search can miss a lower form. In cells four times as large, relaxed again in r²SCAN at the lower cutoff and with no new search, 55 formation energies moved by 0.13 eV, and 39 levels by 0.12 (root mean squares; both about 9% of that gap). Those of charged added O, of two holes and of two trapped electrons moved by up to 0.5. One lone hole spread further there. At the same structures, 16 r²SCAN levels differed in VASP by 0.04 eV, and 47 formation energies by 0.08 (root mean squares; 3 and 6% of that gap). From each method's conduction edge, 27 two-electron levels of added O, and of N, F or Cl in an O's place, lay on average 0.60 eV higher in r²SCAN than in the RPA with G₀W₀'s edge, and 0.42 higher in HSE06 (20 and 14% of G₀W₀'s gap). DD-PBE0's and HISS's differed from the RPA's by 2 and 4% of it (root mean squares). No energy or level of this defect in an amorphous film was compared with a measurement, so those and their trends with composition are unchecked. We found no sound measured energy of a peroxide of In, Ga or Zn. In crystals, the enthalpies of making Li₂O₂, SrO₂ and BaO₂ from their metals' oxides and O₂ were compared with measured ones, at 298 K and with r²SCAN's harmonic modes. HSE06's were too high by 0.29 eV for each added O (a root mean square; 49% of their size), which misses our bar of 0.2 eV, DD-PBE0's by 49%, HISS's by 41% and r²SCAN's by 27%. HSE06's changes between metals were off by 17% of the measured changes, within our bar of 50%. In crystalline β-Ga₂O₃ a spin resonance is put down to a hole that traps itself on one O, though that is disputed. r²SCAN's search found none there, which is a miss. HSE06's direct relaxation was added after that, and so doesn't count, but traps one, with its level 0.14 eV (3% of the gap) over the valence edge. HSE06's gap of amorphous InGaZnO₄ is 21% under measured ones, and DD-PBE0's and HISS's are 8 to 9% over."], "members": [{"member": "In:Ga:Zn = 0:2:1, cooled at 10 K/ps", "note": "Over 8 of 8 sites, with a standard error of about 0.07.", "r²SCAN": -0.26, "HSE06": 0.69, "DD-PBE0": 1.44, "HISS": 1.15, "HSE06, relaxed": 0.7}, {"member": "In:Ga:Zn = 1:2:1, cooled at 10 K/ps", "note": "Over 8 of 8 sites, with a standard error of about 0.06.", "r²SCAN": -0.02, "HSE06": 0.92, "DD-PBE0": 1.52, "HISS": 1.38, "HSE06, relaxed": 0.95}, {"member": "In:Ga:Zn = 3:2:1, cooled at 10 K/ps", "note": "Over 7 of 8 sites, with a standard error of about 0.07.", "r²SCAN": -0.01, "HSE06": 0.9, "DD-PBE0": 1.38, "HISS": 1.34, "HSE06, relaxed": 0.94}], "agreement": {"margin": 0.1, "all methods": {"on_each_member's_sign": {"agree": 0, "disagree": 1, "too_close_to_tell": 2}, "on_each_pair's_order": {"agree": 0, "disagree": 0, "too_close_to_tell": 3}}, "HSE06 against r²SCAN": {"on_each_member's_sign": {"agree": 0, "disagree": 1, "too_close_to_tell": 2}, "on_each_pair's_order": {"agree": 2, "disagree": 0, "too_close_to_tell": 1}, "mean_difference": 0.933, "mean_absolute_difference_as_percent_of_the_mean_size": null, "mean_absolute_difference_in_changes_between_members_as_percent_of_their_mean_size": 16.0}, "DD-PBE0 against r²SCAN": {"on_each_member's_sign": {"agree": 0, "disagree": 1, "too_close_to_tell": 2}, "on_each_pair's_order": {"agree": 0, "disagree": 0, "too_close_to_tell": 3}, "mean_difference": 1.54, "mean_absolute_difference_as_percent_of_the_mean_size": null, "mean_absolute_difference_in_changes_between_members_as_percent_of_their_mean_size": 124.0}, "HISS against r²SCAN": {"on_each_member's_sign": {"agree": 0, "disagree": 1, "too_close_to_tell": 2}, "on_each_pair's_order": {"agree": 2, "disagree": 0, "too_close_to_tell": 1}, "mean_difference": 1.39, "mean_absolute_difference_as_percent_of_the_mean_size": null, "mean_absolute_difference_in_changes_between_members_as_percent_of_their_mean_size": 24.0}, "HSE06, relaxed against r²SCAN": {"on_each_member's_sign": {"agree": 0, "disagree": 1, "too_close_to_tell": 2}, "on_each_pair's_order": {"agree": 2, "disagree": 0, "too_close_to_tell": 1}, "mean_difference": 0.96, "mean_absolute_difference_as_percent_of_the_mean_size": null, "mean_absolute_difference_in_changes_between_members_as_percent_of_their_mean_size": 8.0}}}, {"quantity": "the mean over sites of the level (+2/+1) over the valence edge, in eV", "methods_and_checks": ["Plane-wave PAW DFT in our DFT code, in periodic amorphous cells of about 72 metal atoms that a learned potential quenched and r²SCAN relaxed. r²SCAN found the structures, and the hybrids are single points there. DD-PBE0 has 1/ε∞ of exact exchange, and HISS is a double range-separated hybrid. Each site is an O that was chosen for having the largest share of its cell's highest filled level in r²SCAN. \"HSE06, relaxed\" is no single point, but has each structure converged again in HSE06. At each charge DFT relaxed starting structures about the site. Where a first round of those gave a form of the wanted sort, with an even number of electrons, a learned potential proposed more. The lowest form of that sort was taken, which needn't be the lowest in the cell. Where hops were searched, it then settled, step by step, into any lower minimum that it reaches with its charge kept, either over less than 0.2 eV or, if that minimum is no hop away, by a way no higher than its lowest hop. The film wasn't annealed about it. No atom comes or goes, and charge 0 is the perfect film. At +2 two O are bonded, as a peroxide. The first starts lay within about 3.5 Å of the chosen O, and were followed wherever they relaxed to. At +1 one hole is trapped, within 4.2 Å of the chosen O, and may lie on other atoms. A single hole counts as trapped if two atoms have at least 0.45 of its spin in r²SCAN, by Hirshfeld's moments. r²SCAN tends to spread a hole, and to distort the film too little about it. It may find none where a hybrid would, and the hybrids' single points may bind one too weakly. That, or a missed form, would make the correlation energy U too low. So a hole was also relaxed in HSE06 directly, with the metals pushed back from one O near the defect, and the spin set there. It began from r²SCAN's lowest minimum, or from the form with no hole, and r²SCAN's starts may include its result. In \"HSE06, relaxed\", levels and comparisons between sites take the lower of the two forms, unless that hole went over 4.2 Å away. Where it's over 0.1 eV the lower, those comparisons leave out the other methods' values that involve this charge, as a film's means always do. They leave out those values in every method where HSE06's hole didn't stay at the defect, and r²SCAN's lies over 0.2 eV above one that spread or went elsewhere. A formation energy has the Fermi level at the same method's conduction edge and has Kumagai and Oba's correction for a charge's images. A level (q/q′) is the Fermi level at which those charges' lowest forms tie. Unless they say otherwise, levels are counted from the same method's conduction edge in the perfect cell, with its atoms at rest, so a positive one is in the band. The valence edge is that cell's highest filled level, and a level under it means that the holes would rather be in the band. Two charges' forms may lie at different places, and what is calculated from both then includes the energy of that move. A site that has no such form, as one that traps nothing, has no value. Two sites that lead to one form count once. The methods share their sites, so they can agree on a difference that is only the sites' scatter. At 30 sites of ten such defects in three compositions, r²SCAN's search was repeated with up to twice the starts and other random shakes. Of their 55 forms, 51 kept their energy within 0.05 eV. The other four differed by 0.3 to 0.5 eV (20 to 35% of r²SCAN's mean gap), two each way, so a search can miss a lower form. In cells four times as large, relaxed again in r²SCAN at the lower cutoff and with no new search, 55 formation energies moved by 0.13 eV, and 39 levels by 0.12 (root mean squares; both about 9% of that gap). Those of charged added O, of two holes and of two trapped electrons moved by up to 0.5. One lone hole spread further there. At the same structures, 16 r²SCAN levels differed in VASP by 0.04 eV, and 47 formation energies by 0.08 (root mean squares; 3 and 6% of that gap). From each method's conduction edge, 27 two-electron levels of added O, and of N, F or Cl in an O's place, lay on average 0.60 eV higher in r²SCAN than in the RPA with G₀W₀'s edge, and 0.42 higher in HSE06 (20 and 14% of G₀W₀'s gap). DD-PBE0's and HISS's differed from the RPA's by 2 and 4% of it (root mean squares). No energy or level of this defect in an amorphous film was compared with a measurement, so those and their trends with composition are unchecked. We found no sound measured energy of a peroxide of In, Ga or Zn. In crystals, the enthalpies of making Li₂O₂, SrO₂ and BaO₂ from their metals' oxides and O₂ were compared with measured ones, at 298 K and with r²SCAN's harmonic modes. HSE06's were too high by 0.29 eV for each added O (a root mean square; 49% of their size), which misses our bar of 0.2 eV, DD-PBE0's by 49%, HISS's by 41% and r²SCAN's by 27%. HSE06's changes between metals were off by 17% of the measured changes, within our bar of 50%. In crystalline β-Ga₂O₃ a spin resonance is put down to a hole that traps itself on one O, though that is disputed. r²SCAN's search found none there, which is a miss. HSE06's direct relaxation was added after that, and so doesn't count, but traps one, with its level 0.14 eV (3% of the gap) over the valence edge. HSE06's gap of amorphous InGaZnO₄ is 21% under measured ones, and DD-PBE0's and HISS's are 8 to 9% over."], "members": [{"member": "In:Ga:Zn = 0:2:1, cooled at 10 K/ps", "note": "Over 8 of 8 sites, with a standard error of about 0.14.", "HSE06, relaxed": 0.99}, {"member": "In:Ga:Zn = 1:2:1, cooled at 10 K/ps", "note": "Over 8 of 8 sites, with a standard error of about 0.08.", "HSE06, relaxed": 1.35}, {"member": "In:Ga:Zn = 3:2:1, cooled at 10 K/ps", "note": "Over 7 of 8 sites, with a standard error of about 0.06.", "HSE06, relaxed": 1.23}]}, {"quantity": "the mean over sites of the level (+1/0) over the valence edge, in eV", "methods_and_checks": ["Plane-wave PAW DFT in our DFT code, in periodic amorphous cells of about 72 metal atoms that a learned potential quenched and r²SCAN relaxed. r²SCAN found the structures, and the hybrids are single points there. DD-PBE0 has 1/ε∞ of exact exchange, and HISS is a double range-separated hybrid. Each site is an O that was chosen for having the largest share of its cell's highest filled level in r²SCAN. \"HSE06, relaxed\" is no single point, but has each structure converged again in HSE06. At each charge DFT relaxed starting structures about the site. Where a first round of those gave a form of the wanted sort, with an even number of electrons, a learned potential proposed more. The lowest form of that sort was taken, which needn't be the lowest in the cell. Where hops were searched, it then settled, step by step, into any lower minimum that it reaches with its charge kept, either over less than 0.2 eV or, if that minimum is no hop away, by a way no higher than its lowest hop. The film wasn't annealed about it. No atom comes or goes, and charge 0 is the perfect film. At +2 two O are bonded, as a peroxide. The first starts lay within about 3.5 Å of the chosen O, and were followed wherever they relaxed to. At +1 one hole is trapped, within 4.2 Å of the chosen O, and may lie on other atoms. A single hole counts as trapped if two atoms have at least 0.45 of its spin in r²SCAN, by Hirshfeld's moments. r²SCAN tends to spread a hole, and to distort the film too little about it. It may find none where a hybrid would, and the hybrids' single points may bind one too weakly. That, or a missed form, would make the correlation energy U too low. So a hole was also relaxed in HSE06 directly, with the metals pushed back from one O near the defect, and the spin set there. It began from r²SCAN's lowest minimum, or from the form with no hole, and r²SCAN's starts may include its result. In \"HSE06, relaxed\", levels and comparisons between sites take the lower of the two forms, unless that hole went over 4.2 Å away. Where it's over 0.1 eV the lower, those comparisons leave out the other methods' values that involve this charge, as a film's means always do. They leave out those values in every method where HSE06's hole didn't stay at the defect, and r²SCAN's lies over 0.2 eV above one that spread or went elsewhere. A formation energy has the Fermi level at the same method's conduction edge and has Kumagai and Oba's correction for a charge's images. A level (q/q′) is the Fermi level at which those charges' lowest forms tie. Unless they say otherwise, levels are counted from the same method's conduction edge in the perfect cell, with its atoms at rest, so a positive one is in the band. The valence edge is that cell's highest filled level, and a level under it means that the holes would rather be in the band. Two charges' forms may lie at different places, and what is calculated from both then includes the energy of that move. A site that has no such form, as one that traps nothing, has no value. Two sites that lead to one form count once. The methods share their sites, so they can agree on a difference that is only the sites' scatter. At 30 sites of ten such defects in three compositions, r²SCAN's search was repeated with up to twice the starts and other random shakes. Of their 55 forms, 51 kept their energy within 0.05 eV. The other four differed by 0.3 to 0.5 eV (20 to 35% of r²SCAN's mean gap), two each way, so a search can miss a lower form. In cells four times as large, relaxed again in r²SCAN at the lower cutoff and with no new search, 55 formation energies moved by 0.13 eV, and 39 levels by 0.12 (root mean squares; both about 9% of that gap). Those of charged added O, of two holes and of two trapped electrons moved by up to 0.5. One lone hole spread further there. At the same structures, 16 r²SCAN levels differed in VASP by 0.04 eV, and 47 formation energies by 0.08 (root mean squares; 3 and 6% of that gap). From each method's conduction edge, 27 two-electron levels of added O, and of N, F or Cl in an O's place, lay on average 0.60 eV higher in r²SCAN than in the RPA with G₀W₀'s edge, and 0.42 higher in HSE06 (20 and 14% of G₀W₀'s gap). DD-PBE0's and HISS's differed from the RPA's by 2 and 4% of it (root mean squares). No energy or level of this defect in an amorphous film was compared with a measurement, so those and their trends with composition are unchecked. We found no sound measured energy of a peroxide of In, Ga or Zn. In crystals, the enthalpies of making Li₂O₂, SrO₂ and BaO₂ from their metals' oxides and O₂ were compared with measured ones, at 298 K and with r²SCAN's harmonic modes. HSE06's were too high by 0.29 eV for each added O (a root mean square; 49% of their size), which misses our bar of 0.2 eV, DD-PBE0's by 49%, HISS's by 41% and r²SCAN's by 27%. HSE06's changes between metals were off by 17% of the measured changes, within our bar of 50%. In crystalline β-Ga₂O₃ a spin resonance is put down to a hole that traps itself on one O, though that is disputed. r²SCAN's search found none there, which is a miss. HSE06's direct relaxation was added after that, and so doesn't count, but traps one, with its level 0.14 eV (3% of the gap) over the valence edge. HSE06's gap of amorphous InGaZnO₄ is 21% under measured ones, and DD-PBE0's and HISS's are 8 to 9% over."], "members": [{"member": "In:Ga:Zn = 0:2:1, cooled at 10 K/ps", "note": "Over 8 of 8 sites, with a standard error of about 0.02.", "HSE06, relaxed": 0.41}, {"member": "In:Ga:Zn = 1:2:1, cooled at 10 K/ps", "note": "Over 8 of 8 sites, with a standard error of about 0.07.", "HSE06, relaxed": 0.55}, {"member": "In:Ga:Zn = 3:2:1, cooled at 10 K/ps", "note": "Over 8 of 8 sites, with a standard error of about 0.08.", "HSE06, relaxed": 0.61}]}, {"quantity": "the mean over sites of the correlation energy U, which is the second electron's level less the first's, in eV", "methods_and_checks": ["Plane-wave PAW DFT in our DFT code, in periodic amorphous cells of about 72 metal atoms that a learned potential quenched and r²SCAN relaxed. r²SCAN found the structures, and the hybrids are single points there. DD-PBE0 has 1/ε∞ of exact exchange, and HISS is a double range-separated hybrid. Each site is an O that was chosen for having the largest share of its cell's highest filled level in r²SCAN. \"HSE06, relaxed\" is no single point, but has each structure converged again in HSE06. At each charge DFT relaxed starting structures about the site. Where a first round of those gave a form of the wanted sort, with an even number of electrons, a learned potential proposed more. The lowest form of that sort was taken, which needn't be the lowest in the cell. Where hops were searched, it then settled, step by step, into any lower minimum that it reaches with its charge kept, either over less than 0.2 eV or, if that minimum is no hop away, by a way no higher than its lowest hop. The film wasn't annealed about it. No atom comes or goes, and charge 0 is the perfect film. At +2 two O are bonded, as a peroxide. The first starts lay within about 3.5 Å of the chosen O, and were followed wherever they relaxed to. At +1 one hole is trapped, within 4.2 Å of the chosen O, and may lie on other atoms. A single hole counts as trapped if two atoms have at least 0.45 of its spin in r²SCAN, by Hirshfeld's moments. r²SCAN tends to spread a hole, and to distort the film too little about it. It may find none where a hybrid would, and the hybrids' single points may bind one too weakly. That, or a missed form, would make the correlation energy U too low. So a hole was also relaxed in HSE06 directly, with the metals pushed back from one O near the defect, and the spin set there. It began from r²SCAN's lowest minimum, or from the form with no hole, and r²SCAN's starts may include its result. In \"HSE06, relaxed\", levels and comparisons between sites take the lower of the two forms, unless that hole went over 4.2 Å away. Where it's over 0.1 eV the lower, those comparisons leave out the other methods' values that involve this charge, as a film's means always do. They leave out those values in every method where HSE06's hole didn't stay at the defect, and r²SCAN's lies over 0.2 eV above one that spread or went elsewhere. A formation energy has the Fermi level at the same method's conduction edge and has Kumagai and Oba's correction for a charge's images. A level (q/q′) is the Fermi level at which those charges' lowest forms tie. Unless they say otherwise, levels are counted from the same method's conduction edge in the perfect cell, with its atoms at rest, so a positive one is in the band. The valence edge is that cell's highest filled level, and a level under it means that the holes would rather be in the band. Two charges' forms may lie at different places, and what is calculated from both then includes the energy of that move. A site that has no such form, as one that traps nothing, has no value. Two sites that lead to one form count once. The methods share their sites, so they can agree on a difference that is only the sites' scatter. At 30 sites of ten such defects in three compositions, r²SCAN's search was repeated with up to twice the starts and other random shakes. Of their 55 forms, 51 kept their energy within 0.05 eV. The other four differed by 0.3 to 0.5 eV (20 to 35% of r²SCAN's mean gap), two each way, so a search can miss a lower form. In cells four times as large, relaxed again in r²SCAN at the lower cutoff and with no new search, 55 formation energies moved by 0.13 eV, and 39 levels by 0.12 (root mean squares; both about 9% of that gap). Those of charged added O, of two holes and of two trapped electrons moved by up to 0.5. One lone hole spread further there. At the same structures, 16 r²SCAN levels differed in VASP by 0.04 eV, and 47 formation energies by 0.08 (root mean squares; 3 and 6% of that gap). From each method's conduction edge, 27 two-electron levels of added O, and of N, F or Cl in an O's place, lay on average 0.60 eV higher in r²SCAN than in the RPA with G₀W₀'s edge, and 0.42 higher in HSE06 (20 and 14% of G₀W₀'s gap). DD-PBE0's and HISS's differed from the RPA's by 2 and 4% of it (root mean squares). No energy or level of this defect in an amorphous film was compared with a measurement, so those and their trends with composition are unchecked. We found no sound measured energy of a peroxide of In, Ga or Zn. In crystals, the enthalpies of making Li₂O₂, SrO₂ and BaO₂ from their metals' oxides and O₂ were compared with measured ones, at 298 K and with r²SCAN's harmonic modes. HSE06's were too high by 0.29 eV for each added O (a root mean square; 49% of their size), which misses our bar of 0.2 eV, DD-PBE0's by 49%, HISS's by 41% and r²SCAN's by 27%. HSE06's changes between metals were off by 17% of the measured changes, within our bar of 50%. In crystalline β-Ga₂O₃ a spin resonance is put down to a hole that traps itself on one O, though that is disputed. r²SCAN's search found none there, which is a miss. HSE06's direct relaxation was added after that, and so doesn't count, but traps one, with its level 0.14 eV (3% of the gap) over the valence edge. HSE06's gap of amorphous InGaZnO₄ is 21% under measured ones, and DD-PBE0's and HISS's are 8 to 9% over."], "members": [{"member": "In:Ga:Zn = 0:2:1, cooled at 10 K/ps", "note": "Over 8 of 8 sites, with a standard error of about 0.13.", "HSE06, relaxed": -0.58}, {"member": "In:Ga:Zn = 1:2:1, cooled at 10 K/ps", "note": "Over 8 of 8 sites, with a standard error of about 0.09.", "HSE06, relaxed": -0.8}, {"member": "In:Ga:Zn = 3:2:1, cooled at 10 K/ps", "note": "Over 7 of 8 sites, with a standard error of about 0.08.", "HSE06, relaxed": -0.6}]}, {"quantity": "the mean over sites of the formation energy at charge +2, in eV", "methods_and_checks": ["Plane-wave PAW DFT in our DFT code, in periodic amorphous cells of about 72 metal atoms that a learned potential quenched and r²SCAN relaxed. r²SCAN found the structures, and the hybrids are single points there. DD-PBE0 has 1/ε∞ of exact exchange, and HISS is a double range-separated hybrid. Each site is an O that was chosen for having the largest share of its cell's highest filled level in r²SCAN. \"HSE06, relaxed\" is no single point, but has each structure converged again in HSE06. At each charge DFT relaxed starting structures about the site. Where a first round of those gave a form of the wanted sort, with an even number of electrons, a learned potential proposed more. The lowest form of that sort was taken, which needn't be the lowest in the cell. Where hops were searched, it then settled, step by step, into any lower minimum that it reaches with its charge kept, either over less than 0.2 eV or, if that minimum is no hop away, by a way no higher than its lowest hop. The film wasn't annealed about it. No atom comes or goes, and charge 0 is the perfect film. At +2 two O are bonded, as a peroxide. The first starts lay within about 3.5 Å of the chosen O, and were followed wherever they relaxed to. At +1 one hole is trapped, within 4.2 Å of the chosen O, and may lie on other atoms. A single hole counts as trapped if two atoms have at least 0.45 of its spin in r²SCAN, by Hirshfeld's moments. r²SCAN tends to spread a hole, and to distort the film too little about it. It may find none where a hybrid would, and the hybrids' single points may bind one too weakly. That, or a missed form, would make the correlation energy U too low. So a hole was also relaxed in HSE06 directly, with the metals pushed back from one O near the defect, and the spin set there. It began from r²SCAN's lowest minimum, or from the form with no hole, and r²SCAN's starts may include its result. In \"HSE06, relaxed\", levels and comparisons between sites take the lower of the two forms, unless that hole went over 4.2 Å away. Where it's over 0.1 eV the lower, those comparisons leave out the other methods' values that involve this charge, as a film's means always do. They leave out those values in every method where HSE06's hole didn't stay at the defect, and r²SCAN's lies over 0.2 eV above one that spread or went elsewhere. A formation energy has the Fermi level at the same method's conduction edge and has Kumagai and Oba's correction for a charge's images. A level (q/q′) is the Fermi level at which those charges' lowest forms tie. Unless they say otherwise, levels are counted from the same method's conduction edge in the perfect cell, with its atoms at rest, so a positive one is in the band. The valence edge is that cell's highest filled level, and a level under it means that the holes would rather be in the band. Two charges' forms may lie at different places, and what is calculated from both then includes the energy of that move. A site that has no such form, as one that traps nothing, has no value. Two sites that lead to one form count once. The methods share their sites, so they can agree on a difference that is only the sites' scatter. At 30 sites of ten such defects in three compositions, r²SCAN's search was repeated with up to twice the starts and other random shakes. Of their 55 forms, 51 kept their energy within 0.05 eV. The other four differed by 0.3 to 0.5 eV (20 to 35% of r²SCAN's mean gap), two each way, so a search can miss a lower form. In cells four times as large, relaxed again in r²SCAN at the lower cutoff and with no new search, 55 formation energies moved by 0.13 eV, and 39 levels by 0.12 (root mean squares; both about 9% of that gap). Those of charged added O, of two holes and of two trapped electrons moved by up to 0.5. One lone hole spread further there. At the same structures, 16 r²SCAN levels differed in VASP by 0.04 eV, and 47 formation energies by 0.08 (root mean squares; 3 and 6% of that gap). From each method's conduction edge, 27 two-electron levels of added O, and of N, F or Cl in an O's place, lay on average 0.60 eV higher in r²SCAN than in the RPA with G₀W₀'s edge, and 0.42 higher in HSE06 (20 and 14% of G₀W₀'s gap). DD-PBE0's and HISS's differed from the RPA's by 2 and 4% of it (root mean squares). No energy or level of this defect in an amorphous film was compared with a measurement, so those and their trends with composition are unchecked. We found no sound measured energy of a peroxide of In, Ga or Zn. In crystals, the enthalpies of making Li₂O₂, SrO₂ and BaO₂ from their metals' oxides and O₂ were compared with measured ones, at 298 K and with r²SCAN's harmonic modes. HSE06's were too high by 0.29 eV for each added O (a root mean square; 49% of their size), which misses our bar of 0.2 eV, DD-PBE0's by 49%, HISS's by 41% and r²SCAN's by 27%. HSE06's changes between metals were off by 17% of the measured changes, within our bar of 50%. In crystalline β-Ga₂O₃ a spin resonance is put down to a hole that traps itself on one O, though that is disputed. r²SCAN's search found none there, which is a miss. HSE06's direct relaxation was added after that, and so doesn't count, but traps one, with its level 0.14 eV (3% of the gap) over the valence edge. HSE06's gap of amorphous InGaZnO₄ is 21% under measured ones, and DD-PBE0's and HISS's are 8 to 9% over."], "members": [{"member": "In:Ga:Zn = 0:2:1, cooled at 10 K/ps", "note": "Over 8 of 8 sites, with a standard error of about 0.12.", "r²SCAN": 4.27, "HSE06": 4.82, "DD-PBE0": 6.0, "HISS": 5.79, "HSE06, relaxed": 4.85}, {"member": "In:Ga:Zn = 1:2:1, cooled at 10 K/ps", "note": "Over 8 of 8 sites, with a standard error of about 0.16.", "r²SCAN": 3.19, "HSE06": 3.6, "DD-PBE0": 4.54, "HISS": 4.56, "HSE06, relaxed": 3.65}, {"member": "In:Ga:Zn = 3:2:1, cooled at 10 K/ps", "note": "Over 7 of 8 sites, with a standard error of about 0.13.", "r²SCAN": 2.73, "HSE06": 3.09, "DD-PBE0": 3.85, "HISS": 4.07, "HSE06, relaxed": 3.16}], "agreement": {"margin": 0.23, "all methods": {"on_each_member's_sign": {"agree": 3, "disagree": 0}, "on_each_pair's_order": {"agree": 3, "disagree": 0}}, "HSE06 against r²SCAN": {"on_each_member's_sign": {"agree": 3, "disagree": 0}, "on_each_pair's_order": {"agree": 3, "disagree": 0}, "mean_difference": 0.44, "mean_absolute_difference_as_percent_of_the_mean_size": 13.0, "mean_absolute_difference_in_changes_between_members_as_percent_of_their_mean_size": 12.3}, "DD-PBE0 against r²SCAN": {"on_each_member's_sign": {"agree": 3, "disagree": 0}, "on_each_pair's_order": {"agree": 3, "disagree": 0}, "mean_difference": 1.4, "mean_absolute_difference_as_percent_of_the_mean_size": 41.2, "mean_absolute_difference_in_changes_between_members_as_percent_of_their_mean_size": 39.6}, "HISS against r²SCAN": {"on_each_member's_sign": {"agree": 3, "disagree": 0}, "on_each_pair's_order": {"agree": 3, "disagree": 0}, "mean_difference": 1.41, "mean_absolute_difference_as_percent_of_the_mean_size": 41.5, "mean_absolute_difference_in_changes_between_members_as_percent_of_their_mean_size": 11.7}, "HSE06, relaxed against r²SCAN": {"on_each_member's_sign": {"agree": 3, "disagree": 0}, "on_each_pair's_order": {"agree": 3, "disagree": 0}, "mean_difference": 0.49, "mean_absolute_difference_as_percent_of_the_mean_size": 14.4, "mean_absolute_difference_in_changes_between_members_as_percent_of_their_mean_size": 9.7}}}, {"quantity": "the mean over sites of the formation energy at charge +1, in eV", "methods_and_checks": ["Plane-wave PAW DFT in our DFT code, in periodic amorphous cells of about 72 metal atoms that a learned potential quenched and r²SCAN relaxed. r²SCAN found the structures, and the hybrids are single points there. DD-PBE0 has 1/ε∞ of exact exchange, and HISS is a double range-separated hybrid. Each site is an O that was chosen for having the largest share of its cell's highest filled level in r²SCAN. \"HSE06, relaxed\" is no single point, but has each structure converged again in HSE06. At each charge DFT relaxed starting structures about the site. Where a first round of those gave a form of the wanted sort, with an even number of electrons, a learned potential proposed more. The lowest form of that sort was taken, which needn't be the lowest in the cell. Where hops were searched, it then settled, step by step, into any lower minimum that it reaches with its charge kept, either over less than 0.2 eV or, if that minimum is no hop away, by a way no higher than its lowest hop. The film wasn't annealed about it. No atom comes or goes, and charge 0 is the perfect film. At +2 two O are bonded, as a peroxide. The first starts lay within about 3.5 Å of the chosen O, and were followed wherever they relaxed to. At +1 one hole is trapped, within 4.2 Å of the chosen O, and may lie on other atoms. A single hole counts as trapped if two atoms have at least 0.45 of its spin in r²SCAN, by Hirshfeld's moments. r²SCAN tends to spread a hole, and to distort the film too little about it. It may find none where a hybrid would, and the hybrids' single points may bind one too weakly. That, or a missed form, would make the correlation energy U too low. So a hole was also relaxed in HSE06 directly, with the metals pushed back from one O near the defect, and the spin set there. It began from r²SCAN's lowest minimum, or from the form with no hole, and r²SCAN's starts may include its result. In \"HSE06, relaxed\", levels and comparisons between sites take the lower of the two forms, unless that hole went over 4.2 Å away. Where it's over 0.1 eV the lower, those comparisons leave out the other methods' values that involve this charge, as a film's means always do. They leave out those values in every method where HSE06's hole didn't stay at the defect, and r²SCAN's lies over 0.2 eV above one that spread or went elsewhere. A formation energy has the Fermi level at the same method's conduction edge and has Kumagai and Oba's correction for a charge's images. A level (q/q′) is the Fermi level at which those charges' lowest forms tie. Unless they say otherwise, levels are counted from the same method's conduction edge in the perfect cell, with its atoms at rest, so a positive one is in the band. The valence edge is that cell's highest filled level, and a level under it means that the holes would rather be in the band. Two charges' forms may lie at different places, and what is calculated from both then includes the energy of that move. A site that has no such form, as one that traps nothing, has no value. Two sites that lead to one form count once. The methods share their sites, so they can agree on a difference that is only the sites' scatter. At 30 sites of ten such defects in three compositions, r²SCAN's search was repeated with up to twice the starts and other random shakes. Of their 55 forms, 51 kept their energy within 0.05 eV. The other four differed by 0.3 to 0.5 eV (20 to 35% of r²SCAN's mean gap), two each way, so a search can miss a lower form. In cells four times as large, relaxed again in r²SCAN at the lower cutoff and with no new search, 55 formation energies moved by 0.13 eV, and 39 levels by 0.12 (root mean squares; both about 9% of that gap). Those of charged added O, of two holes and of two trapped electrons moved by up to 0.5. One lone hole spread further there. At the same structures, 16 r²SCAN levels differed in VASP by 0.04 eV, and 47 formation energies by 0.08 (root mean squares; 3 and 6% of that gap). From each method's conduction edge, 27 two-electron levels of added O, and of N, F or Cl in an O's place, lay on average 0.60 eV higher in r²SCAN than in the RPA with G₀W₀'s edge, and 0.42 higher in HSE06 (20 and 14% of G₀W₀'s gap). DD-PBE0's and HISS's differed from the RPA's by 2 and 4% of it (root mean squares). No energy or level of this defect in an amorphous film was compared with a measurement, so those and their trends with composition are unchecked. We found no sound measured energy of a peroxide of In, Ga or Zn. In crystals, the enthalpies of making Li₂O₂, SrO₂ and BaO₂ from their metals' oxides and O₂ were compared with measured ones, at 298 K and with r²SCAN's harmonic modes. HSE06's were too high by 0.29 eV for each added O (a root mean square; 49% of their size), which misses our bar of 0.2 eV, DD-PBE0's by 49%, HISS's by 41% and r²SCAN's by 27%. HSE06's changes between metals were off by 17% of the measured changes, within our bar of 50%. In crystalline β-Ga₂O₃ a spin resonance is put down to a hole that traps itself on one O, though that is disputed. r²SCAN's search found none there, which is a miss. HSE06's direct relaxation was added after that, and so doesn't count, but traps one, with its level 0.14 eV (3% of the gap) over the valence edge. HSE06's gap of amorphous InGaZnO₄ is 21% under measured ones, and DD-PBE0's and HISS's are 8 to 9% over."], "members": [{"member": "In:Ga:Zn = 0:2:1, cooled at 10 K/ps", "note": "Over 8 of 8 sites, with a standard error of about 0.07.", "HSE06, relaxed": 2.71}, {"member": "In:Ga:Zn = 1:2:1, cooled at 10 K/ps", "note": "Over 8 of 8 sites, with a standard error of about 0.09.", "HSE06, relaxed": 2.22}, {"member": "In:Ga:Zn = 3:2:1, cooled at 10 K/ps", "note": "Over 8 of 8 sites, with a standard error of about 0.08.", "HSE06, relaxed": 1.88}]}]}